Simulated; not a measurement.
{"formula": "Ag2Mo2O7", "space_group": "P-1", "property": "point defect", "of": {"defect": "interstitial O"}, "method": {"name": "r²SCAN supercell at one k-point, searched from several starting structures in PBEsol, relaxed in VASP, given its energies by single points in our DFT code, corrected for its size, and set against HSE06's band edges", "program": "VASP 6.6.1 for the supercells' structures, with our DFT code for their energies, our DFT code for the band edges and the permittivity, our DFT code for the search for higher spins, and pydefect 0.10.1 for the correction", "known_error": "This sort of defect wasn't checked systematically, but donors' levels deeper than 0.1 eV were 0.4 eV from measured ones on average, and anion vacancies' 0.6 eV; formation energies were 0.5 eV off for Schottky and Frenkel pairs, nearly all in halides, and a like calculation of neutral oxygen vacancies was 0.8 eV off. All those tests but the oxygen vacancies' had VASP's energies for the supercells, and not our DFT code's. For those energies the cells weren't relaxed again in our DFT code, which would usually change the energies only slightly."}, "notes": ["Charges from +2 to −2 were calculated, in a supercell of 88 atoms whose images lie 10.0 Å apart. There, at one mean-value k-point, away from Γ, VASP relaxed 16 defect structures with PBEsol, and then, with r²SCAN, the best at each charge that the defect held. A relaxation stops, often at its first step in the second functional, once it is predicted to gain under 4 meV more in the first or 8 meV in the second, and that gain is counted. One that runs out of steps may have up to 50 meV left. The size correction (after Kumagai and Oba) uses a static permittivity of 10 to 24 by axis.", "The remaining notes are on the crystal's structure and ground state.", "r²SCAN puts Cu's and Ag's filled d levels too high, so such a compound's gap is typically 0.8 to 1.5 eV too narrow, and can close."], "caution": "Some of these results are doubtful; see the notes after them.", "values": {"host_band_gap_eV": 3.08, "stable_charges": null, "transition_levels": [{"charges": "+2/+1", "above_valence_band_eV": null, "below_conduction_band_eV": null}, {"charges": "+1/0", "above_valence_band_eV": null, "below_conduction_band_eV": null}, {"charges": "0/-2", "above_valence_band_eV": 1.48, "below_conduction_band_eV": 1.6}], "formation_energy_with_fermi_level_at_valence_band_top_eV": {"+2": null, "+1": 1.08, "0": 2.0, "-2": 4.97}, "formation_energy_with_fermi_level_in_mid_gap_eV": 1.89, "growth_for_these_energies": {"chemical_potentials_from_elements_at_0_K_eV": {"O": -0.83}, "in_equilibrium_with": ["elemental Ag", "solid Ag₄Mo₅O₁₇ (structure by analogy)"]}, "unpaired_electrons": {"+2": 2, "+1": 1, "0": 0, "-2": 0}}, "structure": {"cell": {"a": 6.07, "b": 7.523, "c": 7.672, "alpha": 111.51, "beta": 92.5, "gamma": 113.14}, "sites": [["Ag", "2i", 0.2061, 0.2135, 0.2255], ["Ag", "2i", 0.2266, 0.7286, 0.5428], ["Mo", "2i", 0.2408, 0.7295, 0.0433], ["Mo", "2i", 0.3293, 0.3247, 0.7472], ["O", "2i", 0.075, 0.3789, 0.8928], ["O", "2i", 0.1388, 0.7502, 0.8383], ["O", "2i", 0.1669, 0.0537, 0.6667], ["O", "2i", 0.2501, 0.3902, 0.5647], ["O", "2i", 0.3571, 0.6409, 0.2682], ["O", "2i", 0.374, 0.9904, 0.2174], ["O", "2i", 0.4955, 0.3347, 0.0329]], "relaxed_in": "r²SCAN", "starting_structure": "a measured one from the Crystallography Open Database"}, "ground_state": {"method": "r²SCAN", "program": "our DFT code", "energy_above_hull_meV_per_atom": 0, "magnetic_order": "none"}, "notes_on_the_results": {"notes": ["Aligned by the mean electrostatic potential, HSE06's valence-band top lies 0.75 eV below r²SCAN's, and its conduction-band bottom 0.34 eV above r²SCAN's, whose gap is 2.00 eV with the supercell's settings. Unless it is said below, a deep level stays put while those edges move, so its depth changes by that edge's shift.", "The formation energies and levels are from single points in our DFT code with r²SCAN, at the same k-point, on the structures that VASP relaxed: the perfect cell's and the defect's at charges of +2, +1, 0, −1 and −2, and also as the trapped hole distorts it. The elements' energies are our DFT code's too, as the chemical potentials are. The structures, the spins, the orbitals that decide which states count and the relaxation that follows a capture are VASP's. So are r²SCAN's own gap and band edges above.", "The level (0/−2) takes more than one electron at once, but the energy at a charge of −1 isn't settled, so a negative U isn't shown.", "At a charge of −2, it has 1 Mo at 1.72 Å, and one O atom has moved 1.0 Å away from it. At a charge of 0, it has 1 O at 1.47 Å, and one O atom has moved 0.7 Å away from it. At a charge of +1, with one unpaired electron and 76% of the atoms' spin on two O and one Ag, it has 1 O at 1.40 Å. At a charge of +2, with two unpaired electrons and 80% of the atoms' spin on two O and one Ag, it has 1 O at 1.29 Å.", "By these energies the crystal can't form from O₂ at 1000 K and 1 bar (−1.10 eV for O), so the growth that needs the least of that gas is taken, whether or not it is the best. From its element at 0 K, whatever else that would form, it costs 0.83 eV less.", "Where a closed shell's last filled and first empty orbitals lay close in energy and were at least partly localised, our DFT code relaxed it in r²SCAN both without spin and as a triplet. For the charge of +2, where they lay 0.31 eV apart, the triplet was then relaxed in VASP too, and there it lies 0.17 eV lower than the closed shell, and so takes its place. No state with opposed spins and no net moment was sought.", "The following capture's numbers are only for information, and aren't settled, since the energy of one of its two charges isn't. At a charge of −1 the defect can capture a hole from the valence-band top, which frees 1.85 eV. The energy that the atoms then give to phonons is uncertain, since before they move the captured carrier may lie partly in a band, so it isn't given, and nor is what follows from it. Any error in HSE06's gap passes into these energies. This capture is at the level (0/−1), 1.85 eV above the valence-band top and 1.23 eV below the conduction-band bottom. That isn't among the levels above, since the state at a charge of −1 seems to miss being stable by 0.37 eV (which isn't settled) where it comes nearest. In that state, with one unpaired electron and 38% of the atoms' spin on two Ag, it has 1 Mo at 1.74 Å, and one O atom has moved 1.1 Å away from it. The hole is taken from its band's edge, though by this method it first traps itself in this crystal, by 0.35 eV, which would lower the zero-phonon line by as much.", "This method gives each carrier all of its band edge's move from r²SCAN to HSE06, or none of it, though a carrier may really take a part. Carriers that several atoms near the defect share are given none, which may leave the calculated state too low at a charge of +2, +1 and −1. So the energy at a charge of +2 or −1 turns on that, and isn't settled. That leaves the list of stable charges and the levels (+2/+1) and (+1/0) unsettled.", "These numbers aren't settled, and are only for information. The charges that came out stable are +2, +1, 0 and −2. With the Fermi level at the valence-band top, the formation energy came out at 0.30 eV at a charge of +2 and 3.86 eV at −1. Counted from the valence-band top, the runs put the level (+2/+1) at 0.78 eV and the level (+1/0) at 0.93 eV.", "With the Fermi level less than 0.60 eV below the conduction-band bottom its energy is below zero, so it would form until it had pushed the Fermi level back.", "Each charge's spin was chosen at a k-point that splits degenerate levels, and in PBEsol unless another came close there or a triplet was run as above, so a higher one may be the true one. Only its likeliest places were calculated, so a lower one may have been missed. Only the nearest neighbours are listed, so longer bonds may be left out. In such a compound of Mo, HSE06's gap may be too wide as well as too narrow, and the levels' depths err with it. The edges' error also passes into the formation energies of charged states, and of those with a shallow or localised carrier.", "Another form of this crystal is 2 meV per atom lower, so this one may be unstable to a distortion that this supercell can't hold."]}, "run_times": {"this_property": ["Our DFT code, r²SCAN single point (22 atoms, 36 k-points): 15 s on 4 vCPUs (AMD EPYC).", "Our DFT code, HSE06 single point with band energies (22 atoms, 36 k-points, bands at 2 k-points): 2.8 min on 16 vCPUs (AMD EPYC).", "Our DFT code, r²SCAN single point with band energies (22 atoms, 64 k-points, bands at 4 k-points): 10 s on 16 vCPUs (AMD EPYC).", "Our DFT code, r²SCAN DFPT Γ-point phonons, permittivity and Born charges with their ground state (22 atoms, 64 k-points, further k-points of its own for the field's response): 92 s on 16 vCPUs (AMD EPYC).", "pydefect, finite-size charge corrections, 26 runs: 2 to 8 s each on 4 vCPUs, summing to 1.7 min.", "Our DFT code, r²SCAN relaxation of a supercell's atoms, to compare its spins, 2 runs (89 atoms, 1 k-point): 5.4 min (3 steps) and 6.2 min (spin-polarised, 8 steps) on 4 vCPUs (Intel Xeon).", "Our DFT code, r²SCAN single point, 7 runs (1 k-point): from 47 s (89 atoms) to 2.5 min (89 atoms, spin-polarised, charged cell) on 4 vCPUs (Intel Xeon), summing to 9.1 min.", "Our DFT code, r²SCAN single point with band energies (22 atoms, 64 k-points, bands at 14 k-points): 48 s on 4 vCPUs (Intel Xeon).", "Its runs, timed or not, include those on the perfect crystal, and any on an element, but not those behind its hull of competing phases."]}}